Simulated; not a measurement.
{"formula": "LaHCl2", "space_group": "P6_3/mmc", "property": "spin–orbit splittings at the band edges", "method": {"name": "r²SCAN with spin–orbit coupling", "program": "dft", "known_error": "In our tests on 11 semiconductors with no atom heavier than tellurium, r²SCAN's split-off energies were typically 5% under the measured ones (in Carrier and Wei, arXiv:cond-mat/0403409), while its gaps are usually too narrow, and its spin splittings have had only one test against measurement (Sakano et al., arXiv:1205.3005)."}, "notes": ["The bands, and so the gap, were made self-consistent with spin–orbit coupling, with no atom moved.", "The crystal has an inversion, which with time reversal keeps every level twofold, so no band's spins are split.", "Coordinates of k are in the reciprocal axes of the conventional cell.", "The remaining notes are on the crystal's structure and ground state.", "The gap of a halide in r²SCAN+rVV10 is typically 25 to 35% too narrow, by our tests."], "values": {"r²SCAN_gap_without_the_coupling_eV": 4.64, "r²SCAN_gap_with_the_coupling_eV": 4.64, "valence_top_at": "near k = (0.21, 0, 0)", "conduction_bottom_at": "K", "valence_spin_splitting_meV": 0, "valence_spin_splitting_coefficient_α_eV_Å": 0, "conduction_spin_splitting_meV": 0, "conduction_spin_splitting_coefficient_α_eV_Å": 0}, "structure": {"cell": {"a": 4.033, "c": 12.839}, "sites": [["La", "2b", 0, 0, 0.25], ["H", "2c", "1/3", "2/3", 0.25], ["Cl", "4f", "1/3", "2/3", 0.6116]], "relaxed_in": "r²SCAN+rVV10", "starting_structure": "a calculated one, made by putting other elements into a structure from the Materials Project or the Crystallography Open Database and relaxing it with the learned potential PET-OMat"}, "ground_state": {"method": "r²SCAN+rVV10", "program": "dft", "energy_above_hull_meV_per_atom": 0, "magnetic_order": "none"}, "notes_on_the_results": {"notes": ["Without the coupling, neither edge is a threefold level that lies clear of the other bands, so no split-off energy is given."]}, "run_times": {"this_property": ["r²SCAN single point, 2 runs (8 atoms): 3 s (72 k-points) and 4 s (243 k-points) on 4 vCPUs (AMD EPYC).", "r²SCAN single point with band energies, 2 runs (8 atoms, 72 k-points): 6 s (bands at 50 k-points) and 6 s (bands at 29 k-points) on 4 vCPUs (AMD EPYC).", "r²SCAN+SOC single point with band energies (8 atoms, 72 k-points, with a search for the band edges over many further k-points): 12 s on 16 vCPUs (AMD EPYC).", "Together these used 4.5 vCPU-minutes."]}}